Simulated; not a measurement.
{"formula": "C17H12BrNO", "space_group": "P-1", "property": "effective masses", "method": {"name": "r²SCAN+rVV10 without spin–orbit coupling or phonons, as the bare bands' conductivity masses, averaged over each edge's carriers at 300 K", "program": "The DFT code and BoltzTraP2 26.3.1"}, "notes": ["A carrier's mass is the harmonic mean over directions.", "The distance to the next band is the least at one k-point, among the states within 0.1 eV of the edge.", "A density-of-states mass gives the effective density of states at 300 K, and can lie under the conductivity mass where a band isn't parabolic.", "Coordinates of k are in the reciprocal axes of the conventional cell.", "The remaining notes are on the crystal's structure and ground state.", "In a crystal of molecules, the gap in r²SCAN+rVV10 was typically 35 to 45% narrower than by G₀W₀ in our tests."], "values": {"electron_mass_mₑ": 6.2, "electron_masses_by_direction_mₑ": {"at 5° from the normal to the bc plane": 4.0, "at 3° from [01−1]": 6.6, "at 27° from the normal to the ac plane": 13}, "electron_density_of_states_mass_mₑ": 5.7, "effective_density_of_conduction_states_at_300_K_per_cm3": 3.5e+20, "conduction_bottom_at": "near k = (0.44, 0.02, −0.25)", "distance_to_the_next_conduction_band_eV": 0.0, "hole_mass_mₑ": 4.3, "hole_masses_by_direction_mₑ": {"at 15° from [11−1]": 2.9, "at 23° from [111]": 4.9, "at 27° from the normal to the bc plane": 7.0}, "hole_density_of_states_mass_mₑ": 3.6, "effective_density_of_valence_states_at_300_K_per_cm3": 1.7e+20, "valence_top_at": "zone-boundary point k = (0.5, 0, 0.5)", "distance_to_the_next_valence_band_eV": 0.04}, "structure": {"cell": {"a": 5.576, "b": 7.186, "c": 16.148, "alpha": 89.86, "beta": 84.26, "gamma": 84.45}, "sites": [["C", "2i", -0.001, 0.201, 0.2256], ["C", "2i", 0.0234, 0.8077, 0.8605], ["C", "2i", 0.0525, 0.2222, 0.3964], ["C", "2i", 0.1142, 0.2442, 0.9923], ["C", "2i", 0.1464, 0.8583, 0.6314], ["C", "2i", 0.1494, 0.2565, 0.0822], ["C", "2i", 0.1728, 0.8683, 0.7148], ["C", "2i", 0.1699, 0.321, 0.8059], ["C", "2i", 0.2014, 0.281, 0.2536], ["C", "2i", 0.223, 0.2904, 0.34], ["C", "2i", 0.2177, 0.3343, 0.72], ["C", "2i", 0.3508, 0.335, 0.1103], ["C", "2i", 0.3515, 0.244, 0.8529], ["C", "2i", 0.3739, 0.3483, 0.1937], ["C", "2i", 0.3743, 0.8087, 0.2724], ["C", "2i", 0.4218, 0.821, 0.1868], ["C", "2i", 0.4442, 0.2696, 0.6819], ["H", "2i", -0.0055, 0.373, 0.8359], ["H", "2i", 0.0705, 0.2299, 0.4625], ["H", "2i", 0.0789, 0.3966, 0.6834], ["H", "2i", 0.1769, 0.868, 0.8822], ["H", "2i", 0.1988, 0.8606, 0.3027], ["H", "2i", 0.2784, 0.914, 0.5865], ["H", "2i", 0.3256, 0.9295, 0.7363], ["H", "2i", 0.2803, 0.8783, 0.1499], ["H", "2i", 0.3764, 0.3524, 0.3608], ["H", "2i", 0.4858, 0.3901, 0.0663], ["H", "2i", 0.4824, 0.2215, 0.9665], ["H", "2i", 0.526, 0.4112, 0.2148], ["O", "2i", 0.087, 0.7602, 0.0324], ["N", "2i", 0.3242, 0.2377, 0.9401], ["Br", "2i", 0.5085, 0.2882, 0.5645]], "relaxed_in": "r²SCAN+rVV10", "starting_structure": "a measured one from the Crystallography Open Database"}, "ground_state": {"method": "r²SCAN+rVV10", "program": "dft", "energy_above_hull_meV_per_atom": 212, "magnetic_order": "none"}, "notes_on_the_results": {"notes": ["The remaining notes are on the crystal's structure and ground state.", "Its volume ends 7% smaller and its cell's b ends 6% shorter than in the measured structure from which it began. The calculation leaves out thermal and zero-point expansion."], "on_the_method": {"known_error": "We have no test on crystals of molecules or on bands as narrow as its electrons' and holes', whose masses depend strongly on the functional, and whose real carriers often hop as small polarons."}}, "run_times": {"this_property": ["r²SCAN+rVV10 single point with band energies, 6 runs (64 atoms, 16 k-points): from 8 s (bands at 1 k-point) to 1.9 min (bands at 320 k-points) on 16 vCPUs, summing to 4.2 min.", "BoltzTraP2, band interpolation and Boltzmann transport (64 atoms, 7 bands, 458 irreducible k-points): 3 s on 4 vCPUs (Intel Xeon).", "Together these used 68 vCPU-minutes."]}}